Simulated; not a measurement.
{"material": "HfN on InAlAs₂(110)", "family": "semiconductors under one contact", "design": {"semiconductor": "InAlAs2", "face": "(110)", "contact": "HfN"}, "name": "HfN on InAlAs₂(110)", "semiconductor": "InAlAs2", "semiconductor_face": "(110)", "contact": "HfN", "contact_structure": "rock salt", "contact_space_group": "Fm-3m", "spin": "none, so any magnetic order is left out", "terminating_element": null, "segregated_element": null, "method": "Periodic cells of alternating semiconductor and contact, each with two interfaces and its own orientation of the contact, which takes the strain. The learned potential PET-MAD chose each cell's endings and arrangement. Our DFT code then relaxed all but the semiconductor's middle in r²SCAN (PAW, 480 eV). A barrier joins r²SCAN's Fermi level to the bulk's HSE06 band edges through the electrostatic potential in that middle, with spin–orbit coupling in the valence edge. It and the interface energy are means of the cell's two interfaces. The interface energy is against the bulk semiconductor and the strained contact, whose strain energy is the learned potential's, at the chemical potentials given, which are in the middle of any range that is left free, and against the pure element for any added atoms. That with no reservoir has each cell at the potentials that favour it least, of those that the two crystals allow with the difference between the two mixed elements held as given. A relaxation has settled once its forces are under 0.12 eV/Å and the next step promises under 0.03 eV, or once they are under 0.35 eV/Å and two steps have gained under 0.03 eV.", "check_against_measurements": {"summary": "The calculated electron barriers were compared with 84 published values, for cleanly laid metals and a few silicides on 16 semiconductors, and their difference between two semiconductors under one contact was 0.42 eV off (root mean square), or 0.38 eV without two partly finished cases. Diamond, SiC, GaN and ZnO were then set aside, as their barriers had been 0.6 to 1.2 eV off in separate checks of changing the contact, and on the other eleven it was 0.30 eV off, against 0.58 eV for predicting none, with barriers that were 0.16 eV too low on average, and nearly 0.4 eV on ZnS, ZnTe and CdTe. The difference between two contacts on one III–V crystal was worse than predicting none, and so was that between two nitrides or other such compounds on Si or Ge. On Ge, counting a later comparison, six of the seven contacts that were calculated under 0.35 eV measure 0.49 to 0.60. The ordered alloys, InAs, GaSb, AlSb, AlP, BP, BAs, BeTe, CdSe, the polar faces of CdS, compound contacts on any of these but Si and Ge, hole barriers, interface energies and the effect of changing the face are unchecked.", "properties": {"electron barrier": {"bar": "missed, with an error in a change of 0.42 eV, against a bar of 0.40 and 1.50 for predicting no change, once two partly finished cases are counted", "least_change_taken_as_resolved": "0.45 eV"}}, "failed": {"a barrier's change between two contacts on one III–V crystal": "an error in a change of 0.22 eV, against a bar of 0.40 and 0.17 for predicting no change", "a barrier's change between two nitrides or other such compounds on Si or Ge": "an error in a change of 0.36 eV, against a bar of 0.40 and 0.26 for predicting no change"}}, "notes": ["arsenic's chemical potential is against its layers as r²SCAN relaxed them, which lie much further apart than in grey arsenic", "every interface is clean and at 0 K; the search lets the outer 3 to 4 Å of each crystal mix, which for a reactive metal can take up most or all of the contact, as that may be only 11 Å thick", "the search is short and can miss the lowest arrangement, and the barriers have no image lowering or band bending", "the k-mesh is shifted to leave out the zone's centre, so states at a band's very edge aren't sampled; a negative barrier means that the Fermi level lies in the band, and its size is rough", "VASP supplied the band edges' small steps from the k-mesh to the true extrema, and the spin–orbit shift", "the two mixed elements' chemical potentials differ as the energies of formation of InAs and AlAs do, or as nearly as the contact allows", "InAlAs₂ is an ordered crystal, which stands for the alloy with equal parts"], "caution": "Some of these results are doubtful; see the notes after them.", "electron_barrier_eV": 0.29, "hole_barrier_eV": 1.07, "hse06_band_gap_eV": 1.36, "interface_energy_J_per_m2": 1.33, "interface_energy_with_no_reservoir_J_per_m2": 2.07, "values_are": "means over the cells", "cells_without_a_result": 0, "barrier_standard_error_eV": 0.15, "barrier_standard_error_is": "from these cells' scatter", "chemical_potentials_against_the_elements_eV": {"In": -0.37, "Al": -0.85, "As": -0.37, "Hf": -1.88, "N": -1.88}, "cells": [{"contact_face": "(111)", "contact_strains_percent": [3.7, -3.0], "area_angstrom2": 98.1, "formula": "Al28As50Hf55In24N62", "electron_barrier_eV": 0.42, "hole_barrier_eV": 0.94, "interface_energy_J_per_m2": 1.39, "rough_electron_barriers_at_the_semiconductors_upper_and_lower_faces_from_the_field_in_its_middle_eV": [0.27, 0.57], "k_mesh": [4, 2, 1], "largest_force_eV_per_angstrom": 0.059, "relaxation_settled": true, "thickest_mixed_layer_angstrom": 0.0, "contact_atoms": 117, "contact_atoms_over_3.6_angstrom_from_the_semiconductors": 79, "structure_from_the_learned_potential": {"lattice_angstrom": [[8.311, 0.0, 0.0], [0.0, 11.803, 0.0], [2.116, 1.484, 40.265]], "species": ["N", "N", "N", "N", "N", "N", "N", "N", "N", "N", "N", "Hf", "Hf", "Hf", "Hf", "Hf", "Hf", "Hf", "Hf", "Hf", "Hf", "Hf", "N", "N", "N", "N", "N", "N", "N", "N", "N", "As", "As", "Al", "Al", "Al", "Al", "As", "As", "As", "In", "In", "As", "As", "In", "As", "In", "Al", "Al", "Al", "Al", "As", "As", "As", "As", "As", "As", "As", "As", "In", "In", "In", "In", "Al", "As", "Al", "As", "Al", "As", "Al", "As", "As", "As", "As", "As", "In", "In", "In", "In", "Al", "As", "Al", "As", "Al", "As", "Al", "As", "As", "As", "As", "As", "In", "In", "In", "In", "Al", "As", "Al", "As", "Al", "As", "Al", "As", "As", "As", "As", "As", "In", "In", "In", "In", "Al", "Al", "As", "Al", "Al", "As", "As", "As", "As", "In", "In", "As", "As", "As", "In", "In", "Al", "Al", "Al", "Al", "As", "As", "N", "N", "N", "N", "N", "N", "N", "N", "N", "Hf", "Hf", "Hf", "Hf", "Hf", "Hf", "Hf", "Hf", "Hf", "Hf", "Hf", "N", "N", "N", "N", "N", "N", "N", "N", "N", "N", "N", "Hf", "Hf", "Hf", "Hf", "Hf", "Hf", "Hf", "Hf", "Hf", "Hf", "Hf", "N", "N", "N", "N", "N", "N", "N", "N", "N", "N", "N", "Hf", "Hf", "Hf", "Hf", "Hf", "Hf", "Hf", "Hf", "Hf", "Hf", "Hf", "N", "N", "N", "N", "N", "N", "N", "N", "N", "N", "N", "Hf", "Hf", "Hf", "Hf", "Hf", "Hf", "Hf", "Hf", "Hf", "Hf", "Hf"], "cartesian_positions_angstrom": [[4.786, 7.166, -15.363], [7.081, 5.023, -15.328], [2.552, 9.301, -15.32], [1.792, 6.054, -15.315], [7.79, 8.256, -15.313], [4.014, 3.94, -15.284], [0.259, 11.472, -15.276], [6.291, 1.802, -15.254], [5.542, 10.392, -15.25], [3.265, 0.707, -15.231], [1.024, 2.885, -15.225], [0.047, 6.488, -14.018], [0.803, 9.622, -14.012], [1.512, 1.034, -13.945], [5.331, 5.353, -13.961], [6.778, 11.83, -13.904], [3.148, 7.577, -13.897], [4.603, 2.222, -13.853], [2.272, 4.335, -13.846], [7.584, 3.297, -13.85], [6.128, 8.751, -13.772], [3.743, 10.73, -13.75], [5.786, 3.65, -12.997], [6.525, 6.862, -12.994], [3.552, 5.728, -12.941], [4.292, 8.941, -12.946], [1.29, 7.827, -12.899], [4.993, 0.329, -12.836], [7.425, 10.089, -12.818], [0.445, 4.797, -12.812], [1.873, 10.987, -12.805], [7.958, 1.533, -11.986], [2.749, 2.435, -11.92], [0.332, 11.064, -11.668], [3.844, 6.0, -11.135], [4.614, 0.815, -11.102], [0.085, 5.436, -11.09], [6.253, 6.767, -11.126], [1.692, 7.348, -11.058], [4.248, 10.652, -9.473], [5.999, 2.614, -9.593], [6.273, 8.924, -9.504], [0.002, 10.557, -9.318], [4.128, 4.54, -9.219], [2.091, 2.942, -9.276], [8.139, 4.178, -9.107], [2.14, 9.121, -9.186], [8.247, 5.881, -7.27], [4.24, 11.765, -7.258], [4.159, 5.94, -7.227], [8.296, 11.872, -7.225], [6.218, 7.314, -7.357], [2.055, 7.249, -7.319], [2.136, 1.271, -7.274], [6.232, 1.366, -7.252], [8.311, 10.455, -5.194], [8.311, 4.554, -5.194], [4.156, 10.455, -5.194], [4.156, 4.554, -5.194], [6.233, 8.852, -5.194], [6.233, 2.951, -5.194], [2.078, 8.852, -5.194], [2.078, 2.951, -5.194], [8.311, 0.0, -3.117], [6.233, 7.249, -3.117], [8.311, 5.901, -3.117], [6.233, 1.348, -3.117], [4.156, 0.0, -3.117], [2.078, 7.249, -3.117], [4.156, 5.901, -3.117], [2.078, 1.348, -3.117], [8.311, 10.455, -1.039], [8.311, 4.554, -1.039], [4.156, 10.455, -1.039], [4.156, 4.554, -1.039], [6.233, 8.852, -1.039], [6.233, 2.951, -1.039], [2.078, 8.852, -1.039], [2.078, 2.951, -1.039], [8.311, 0.0, 1.039], [6.233, 7.249, 1.039], [8.311, 5.901, 1.039], [6.233, 1.348, 1.039], [4.156, 0.0, 1.039], [2.078, 7.249, 1.039], [4.156, 5.901, 1.039], [2.078, 1.348, 1.039], [8.311, 10.455, 3.117], [8.311, 4.554, 3.117], [4.156, 10.455, 3.117], [4.156, 4.554, 3.117], [6.233, 8.852, 3.117], [6.233, 2.951, 3.117], [2.078, 8.852, 3.117], [2.078, 2.951, 3.117], [8.311, 0.0, 5.194], [6.233, 7.249, 5.194], [8.311, 5.901, 5.194], [6.233, 1.348, 5.194], [4.156, 0.0, 5.194], [2.078, 7.249, 5.194], [4.156, 5.901, 5.194], [2.078, 1.348, 5.194], [4.136, 4.49, 7.228], [0.008, 4.496, 7.248], [0.013, 10.486, 7.292], [4.142, 10.511, 7.307], [6.226, 8.916, 7.225], [2.085, 8.851, 7.279], [2.064, 2.885, 7.292], [6.23, 2.927, 7.288], [4.23, 5.875, 9.229], [8.275, 5.89, 9.253], [6.261, 7.245, 9.234], [8.191, 11.767, 9.398], [4.218, 11.869, 9.384], [2.083, 7.152, 9.335], [2.033, 1.295, 9.486], [6.242, 1.469, 9.508], [4.223, 10.241, 11.193], [1.96, 9.002, 11.171], [2.018, 3.33, 11.088], [8.079, 10.326, 11.4], [4.229, 4.615, 11.388], [8.204, 4.736, 11.498], [6.042, 8.31, 11.617], [6.223, 2.895, 11.814], [4.417, 6.49, 13.001], [8.256, 11.634, 13.492], [0.63, 6.057, 13.492], [4.436, 10.56, 13.553], [2.353, 7.88, 13.615], [5.989, 0.716, 13.656], [0.721, 1.316, 14.566], [7.665, 6.825, 14.695], [5.269, 9.207, 14.697], [1.443, 4.81, 14.699], [4.603, 5.856, 14.726], [0.061, 10.225, 14.756], [3.756, 2.61, 14.761], [3.127, 11.141, 14.763], [6.821, 3.669, 14.836], [1.893, 2.882, 15.427], [5.831, 7.329, 15.617], [4.974, 3.984, 15.637], [0.493, 8.362, 15.72], [4.248, 0.869, 15.77], [7.296, 1.901, 15.766], [6.574, 10.456, 15.832], [2.752, 6.124, 15.797], [1.352, 11.512, 15.861], [7.949, 5.017, 15.855], [3.547, 9.4, 15.945], [7.08, 8.692, 17.076], [0.282, 3.271, 17.11], [4.091, 7.588, 17.127], [2.531, 1.218, 17.112], [5.533, 2.267, 17.14], [3.283, 4.435, 17.122], [7.828, 11.92, 17.171], [1.027, 6.56, 17.16], [1.753, 9.747, 17.181], [4.781, 10.825, 17.182], [6.29, 5.511, 17.173], [4.541, 5.858, 18.461], [1.502, 4.753, 18.455], [6.778, 3.666, 18.485], [5.3, 9.038, 18.477], [2.266, 7.97, 18.46], [7.57, 6.926, 18.457], [6.022, 0.449, 18.461], [3.024, 11.179, 18.509], [-0.0, 10.115, 18.481], [3.752, 2.626, 18.436], [0.747, 1.532, 18.462], [4.991, 4.029, 19.731], [1.973, 2.961, 19.736], [7.259, 1.88, 19.74], [5.77, 7.235, 19.751], [2.732, 6.159, 19.738], [8.02, 5.102, 19.732], [6.512, 10.48, 19.761], [3.502, 9.383, 19.761], [0.486, 8.315, 19.751], [4.242, 0.836, 19.743], [1.216, 11.544, 19.765], [3.965, 7.59, 21.06], [0.941, 6.514, 21.056], [6.233, 5.437, 21.056], [4.713, 10.827, 21.069], [1.697, 9.744, 21.061], [6.985, 8.667, 21.052], [5.473, 2.239, 21.07], [2.444, 1.166, 21.064], [7.739, 11.902, 21.072], [3.208, 4.369, 21.062], [0.185, 3.306, 21.066], [4.445, 5.777, 22.368], [1.408, 4.72, 22.369], [6.696, 3.651, 22.387], [5.21, 9.022, 22.37], [2.175, 7.926, 22.366], [7.467, 6.867, 22.37], [5.948, 0.445, 22.382], [2.928, 11.17, 22.376], [-0.092, 10.103, 22.373], [3.674, 2.585, 22.381], [0.652, 1.533, 22.396], [3.403, 9.35, 23.611], [0.379, 8.306, 23.622], [5.653, 7.193, 23.626], [4.15, 0.799, 23.649], [1.142, 11.537, 23.648], [6.431, 10.458, 23.649], [4.899, 3.992, 23.693], [1.891, 2.945, 23.69], [7.148, 1.863, 23.681], [2.651, 6.111, 23.645], [7.928, 5.055, 23.651]]}, "structure_relaxed_in_r2scan": {"lattice_angstrom": [[8.311, 0.0, 0.0], [0.0, 11.803, 0.0], [2.158, 1.488, 40.249]], "species": ["N", "N", "N", "N", "N", "N", "N", "N", "N", "N", "N", "Hf", "Hf", "Hf", "Hf", "Hf", "Hf", "Hf", "Hf", "Hf", "Hf", "Hf", "N", "N", "N", "N", "N", "N", "N", "N", "N", "As", "As", "Al", "Al", "Al", "Al", "As", "As", "As", "In", "In", "As", "As", "In", "As", "In", "Al", "Al", "Al", "Al", "As", "As", "As", "As", "As", "As", "As", "As", "In", "In", "In", "In", "Al", "As", "Al", "As", "Al", "As", "Al", "As", "As", "As", "As", "As", "In", "In", "In", "In", "Al", "As", "Al", "As", "Al", "As", "Al", "As", "As", "As", "As", "As", "In", "In", "In", "In", "Al", "As", "Al", "As", "Al", "As", "Al", "As", "As", "As", "As", "As", "In", "In", "In", "In", "Al", "Al", "As", "Al", "Al", "As", "As", "As", "As", "In", "In", "As", "As", "As", "In", "In", "Al", "Al", "Al", "Al", "As", "As", "N", "N", "N", "N", "N", "N", "N", "N", "N", "Hf", "Hf", "Hf", "Hf", "Hf", "Hf", "Hf", "Hf", "Hf", "Hf", "Hf", "N", "N", "N", "N", "N", "N", "N", "N", "N", "N", "N", "Hf", "Hf", "Hf", "Hf", "Hf", "Hf", "Hf", "Hf", "Hf", "Hf", "Hf", "N", "N", "N", "N", "N", "N", "N", "N", "N", "N", "N", "Hf", "Hf", "Hf", "Hf", "Hf", "Hf", "Hf", "Hf", "Hf", "Hf", "Hf", "N", "N", "N", "N", "N", "N", "N", "N", "N", "N", "N", "Hf", "Hf", "Hf", "Hf", "Hf", "Hf", "Hf", "Hf", "Hf", "Hf", "Hf"], "cartesian_positions_angstrom": [[4.772, 7.14, -15.374], [7.068, 5.051, -15.316], [2.544, 9.307, -15.311], [1.795, 6.083, -15.309], [7.788, 8.261, -15.304], [4.019, 3.946, -15.286], [0.246, 11.446, -15.282], [6.272, 1.794, -15.275], [5.54, 10.377, -15.254], [3.288, 0.702, -15.25], [1.019, 2.909, -15.215], [0.052, 6.482, -14.04], [0.814, 9.64, -14.012], [1.5, 1.05, -13.975], [5.355, 5.368, -13.94], [6.8, 11.863, -13.905], [3.149, 7.579, -13.891], [4.581, 2.236, -13.842], [2.283, 4.34, -13.853], [7.578, 3.284, -13.856], [6.142, 8.773, -13.744], [3.746, 10.75, -13.748], [5.775, 3.656, -12.991], [6.54, 6.876, -12.991], [3.561, 5.74, -12.94], [4.292, 8.949, -12.953], [1.284, 7.837, -12.913], [4.981, 0.341, -12.851], [7.435, 10.105, -12.81], [0.442, 4.792, -12.824], [1.883, 10.988, -12.797], [7.938, 1.54, -11.952], [2.745, 2.459, -11.909], [0.341, 11.088, -11.665], [3.809, 5.997, -11.127], [4.604, 0.857, -11.124], [0.064, 5.416, -11.104], [6.231, 6.764, -11.102], [1.662, 7.333, -11.073], [4.25, 10.664, -9.485], [6.001, 2.612, -9.623], [6.264, 8.924, -9.499], [0.008, 10.537, -9.312], [4.127, 4.536, -9.208], [2.083, 2.935, -9.312], [8.138, 4.178, -9.094], [2.157, 9.109, -9.205], [8.26, 5.882, -7.284], [4.246, 11.776, -7.263], [4.159, 5.943, -7.233], [8.303, 11.876, -7.231], [6.222, 7.317, -7.344], [2.06, 7.261, -7.31], [2.141, 1.286, -7.276], [6.241, 1.38, -7.253], [8.311, 10.455, -5.194], [8.311, 4.554, -5.194], [4.156, 10.455, -5.194], [4.156, 4.554, -5.194], [6.233, 8.852, -5.194], [6.233, 2.951, -5.194], [2.078, 8.852, -5.194], [2.078, 2.951, -5.194], [8.311, 0.0, -3.117], [6.233, 7.249, -3.117], [8.311, 5.901, -3.117], [6.233, 1.348, -3.117], [4.156, 0.0, -3.117], [2.078, 7.249, -3.117], [4.156, 5.901, -3.117], [2.078, 1.348, -3.117], [8.311, 10.455, -1.039], [8.311, 4.554, -1.039], [4.156, 10.455, -1.039], [4.156, 4.554, -1.039], [6.233, 8.852, -1.039], [6.233, 2.951, -1.039], [2.078, 8.852, -1.039], [2.078, 2.951, -1.039], [8.311, 0.0, 1.039], [6.233, 7.249, 1.039], [8.311, 5.901, 1.039], [6.233, 1.348, 1.039], [4.156, 0.0, 1.039], [2.078, 7.249, 1.039], [4.156, 5.901, 1.039], [2.078, 1.348, 1.039], [8.311, 10.455, 3.117], [8.311, 4.554, 3.117], [4.156, 10.455, 3.117], [4.156, 4.554, 3.117], [6.233, 8.852, 3.117], [6.233, 2.951, 3.117], [2.078, 8.852, 3.117], [2.078, 2.951, 3.117], [8.311, 0.0, 5.194], [6.233, 7.249, 5.194], [8.311, 5.901, 5.194], [6.233, 1.348, 5.194], [4.156, 0.0, 5.194], [2.078, 7.249, 5.194], [4.156, 5.901, 5.194], [2.078, 1.348, 5.194], [4.138, 4.491, 7.223], [-0.001, 4.499, 7.246], [0.007, 10.49, 7.286], [4.142, 10.51, 7.301], [6.228, 8.91, 7.243], [2.08, 8.862, 7.276], [2.06, 2.888, 7.31], [6.228, 2.912, 7.312], [4.224, 5.883, 9.231], [8.29, 5.891, 9.27], [6.269, 7.254, 9.254], [8.17, 11.792, 9.398], [4.234, 11.887, 9.386], [2.086, 7.184, 9.313], [2.03, 1.307, 9.49], [6.234, 1.508, 9.534], [4.196, 10.259, 11.204], [1.94, 9.004, 11.184], [2.025, 3.332, 11.136], [8.055, 10.335, 11.391], [4.228, 4.644, 11.382], [8.205, 4.748, 11.507], [6.001, 8.319, 11.664], [6.212, 2.913, 11.955], [4.338, 6.489, 13.005], [8.257, 11.624, 13.496], [0.64, 6.044, 13.503], [4.444, 10.581, 13.569], [2.306, 7.87, 13.588], [6.004, 0.697, 13.698], [0.726, 1.296, 14.575], [7.664, 6.809, 14.706], [5.262, 9.182, 14.698], [1.434, 4.796, 14.707], [4.585, 5.867, 14.726], [0.072, 10.216, 14.756], [3.742, 2.605, 14.763], [3.12, 11.123, 14.771], [6.804, 3.657, 14.812], [1.887, 2.862, 15.437], [5.827, 7.293, 15.623], [4.958, 3.983, 15.601], [0.487, 8.351, 15.73], [4.257, 0.848, 15.772], [7.274, 1.885, 15.798], [6.572, 10.432, 15.831], [2.73, 6.126, 15.822], [1.353, 11.509, 15.869], [7.94, 4.985, 15.849], [3.519, 9.362, 15.918], [7.062, 8.68, 17.102], [0.296, 3.291, 17.118], [4.088, 7.581, 17.125], [2.514, 1.208, 17.123], [5.518, 2.252, 17.137], [3.288, 4.429, 17.136], [7.806, 11.888, 17.162], [1.011, 6.525, 17.163], [1.758, 9.736, 17.166], [4.78, 10.819, 17.198], [6.274, 5.509, 17.161], [4.529, 5.845, 18.427], [1.477, 4.73, 18.443], [6.771, 3.651, 18.463], [5.272, 9.014, 18.443], [2.259, 7.964, 18.456], [7.592, 6.907, 18.447], [6.046, 0.451, 18.477], [3.019, 11.167, 18.483], [0.017, 10.119, 18.467], [3.754, 2.609, 18.407], [0.716, 1.52, 18.428], [4.971, 4.026, 19.749], [1.989, 2.958, 19.74], [7.265, 1.873, 19.748], [5.777, 7.23, 19.757], [2.742, 6.148, 19.732], [8.023, 5.104, 19.751], [6.501, 10.451, 19.749], [3.521, 9.389, 19.767], [0.463, 8.31, 19.761], [4.242, 0.827, 19.734], [1.243, 11.558, 19.775], [3.961, 7.601, 21.064], [0.966, 6.52, 21.041], [6.252, 5.429, 21.035], [4.735, 10.837, 21.065], [1.71, 9.721, 21.049], [6.999, 8.675, 21.064], [5.496, 2.234, 21.065], [2.461, 1.171, 21.058], [7.75, 11.886, 21.045], [3.234, 4.389, 21.089], [0.194, 3.287, 21.047], [4.492, 5.788, 22.345], [1.417, 4.702, 22.34], [6.725, 3.662, 22.37], [5.243, 9.02, 22.341], [2.186, 7.924, 22.36], [7.487, 6.879, 22.35], [5.985, 0.454, 22.372], [2.941, 11.166, 22.345], [-0.064, 10.118, 22.354], [3.693, 2.574, 22.351], [0.67, 1.535, 22.389], [3.452, 9.367, 23.598], [0.42, 8.333, 23.626], [5.669, 7.19, 23.64], [4.179, 0.812, 23.663], [1.179, 11.548, 23.655], [6.452, 10.46, 23.648], [4.916, 3.994, 23.682], [1.955, 2.96, 23.718], [7.18, 1.88, 23.69], [2.679, 6.116, 23.645], [7.977, 5.065, 23.663]]}}, {"contact_face": "(111)", "contact_strains_percent": [6.5, -2.6], "area_angstrom2": 73.6, "formula": "Al21As38Hf40In18N43", "electron_barrier_eV": 0.06, "hole_barrier_eV": 1.3, "interface_energy_J_per_m2": 1.26, "rough_electron_barriers_at_the_semiconductors_upper_and_lower_faces_from_the_field_in_its_middle_eV": [0.19, -0.07], "k_mesh": [4, 2, 1], "largest_force_eV_per_angstrom": 0.092, "relaxation_settled": true, "thickest_mixed_layer_angstrom": 0.0, "contact_atoms": 83, "contact_atoms_over_3.6_angstrom_from_the_semiconductors": 56, "structure_from_the_learned_potential": {"lattice_angstrom": [[0.0, 5.901, 0.0], [-12.467, 0.0, 0.0], [2.059, -1.777, 39.925]], "species": ["N", "N", "N", "N", "N", "N", "N", "N", "Hf", "Hf", "Hf", "Hf", "Hf", "Hf", "Hf", "Hf", "N", "N", "N", "N", "N", "As", "As", "As", "Al", "Al", "Al", "In", "In", "As", "As", "As", "In", "Al", "Al", "Al", "As", "As", "As", "As", "As", "As", "In", "In", "In", "Al", "As", "Al", "As", "Al", "As", "As", "As", "As", "In", "In", "In", "Al", "As", "Al", "As", "Al", "As", "As", "As", "As", "In", "In", "In", "Al", "As", "Al", "As", "Al", "As", "As", "As", "As", "In", "In", "In", "Al", "Al", "Al", "As", "As", "As", "As", "In", "In", "As", "As", "In", "Al", "Al", "Al", "As", "As", "N", "N", "N", "N", "N", "N", "Hf", "Hf", "Hf", "Hf", "Hf", "Hf", "Hf", "Hf", "N", "N", "N", "N", "N", "N", "N", "N", "Hf", "Hf", "Hf", "Hf", "Hf", "Hf", "Hf", "Hf", "N", "N", "N", "N", "N", "N", "N", "N", "Hf", "Hf", "Hf", "Hf", "Hf", "Hf", "Hf", "Hf", "N", "N", "N", "N", "N", "N", "N", "N", "Hf", "Hf", "Hf", "Hf", "Hf", "Hf", "Hf", "Hf"], "cartesian_positions_angstrom": [[-4.667, 5.186, -15.183], [-7.783, 5.185, -15.184], [-10.933, 5.145, -15.15], [-1.518, 5.145, -15.149], [-9.34, 2.286, -15.106], [-3.112, 2.286, -15.105], [-6.226, 2.202, -15.064], [0.008, 2.327, -15.063], [-9.367, 0.25, -13.992], [-3.085, 0.251, -13.99], [0.006, 0.339, -13.881], [-6.226, 6.114, -13.806], [-1.549, 3.346, -13.671], [-10.903, 3.346, -13.674], [-7.847, 2.971, -13.651], [-4.608, 2.971, -13.651], [-9.271, 4.321, -12.784], [-3.184, 4.322, -12.784], [-7.801, 1.068, -12.715], [-4.651, 1.069, -12.715], [0.007, 4.373, -12.691], [-6.224, 4.115, -11.864], [-10.663, 1.198, -11.728], [-1.788, 1.197, -11.721], [-8.383, 5.51, -11.572], [-4.068, 5.515, -11.569], [0.009, 5.48, -11.189], [-2.073, 2.797, -9.51], [-10.383, 2.792, -9.511], [-8.457, 4.603, -9.28], [-4.001, 4.602, -9.276], [-12.458, 4.335, -9.132], [-6.23, 3.252, -9.17], [0.001, 5.89, -7.214], [-4.097, 5.938, -7.216], [-8.367, 5.936, -7.217], [-6.232, 1.34, -7.375], [-2.053, 1.353, -7.318], [-10.41, 1.352, -7.317], [-8.311, 4.554, -5.194], [-4.156, 4.554, -5.194], [0.0, 4.554, -5.194], [-10.389, 2.951, -5.194], [-6.233, 2.951, -5.194], [-2.078, 2.951, -5.194], [-8.311, 0.0, -3.117], [-10.389, 1.348, -3.117], [-4.156, 0.0, -3.117], [-6.233, 1.348, -3.117], [0.0, 0.0, -3.117], [-2.078, 1.348, -3.117], [-8.311, 4.554, -1.039], [-4.156, 4.554, -1.039], [0.0, 4.554, -1.039], [-10.389, 2.951, -1.039], [-6.233, 2.951, -1.039], [-2.078, 2.951, -1.039], [-8.311, 0.0, 1.039], [-10.389, 1.348, 1.039], [-4.156, 0.0, 1.039], [-6.233, 1.348, 1.039], [0.0, 0.0, 1.039], [-2.078, 1.348, 1.039], [-8.311, 4.554, 3.117], [-4.156, 4.554, 3.117], [0.0, 4.554, 3.117], [-10.389, 2.951, 3.117], [-6.233, 2.951, 3.117], [-2.078, 2.951, 3.117], [-8.311, 0.0, 5.194], [-10.389, 1.348, 5.194], [-4.156, 0.0, 5.194], [-6.233, 1.348, 5.194], [0.0, 0.0, 5.194], [-2.078, 1.348, 5.194], [-4.157, 4.518, 7.212], [-8.356, 4.553, 7.273], [-12.426, 4.552, 7.273], [-6.277, 2.962, 7.265], [-2.039, 2.961, 7.265], [-10.392, 2.883, 7.352], [-4.161, 5.922, 9.206], [-12.365, 5.913, 9.333], [-8.422, 5.915, 9.332], [-2.035, 1.28, 9.316], [-6.286, 1.283, 9.317], [-10.394, 1.467, 9.59], [-4.158, 4.359, 11.086], [-1.968, 2.954, 11.3], [-6.356, 2.96, 11.3], [-8.409, 4.585, 11.42], [-12.38, 4.579, 11.42], [-10.393, 2.814, 12.152], [-4.161, 5.445, 13.174], [-0.52, 5.751, 13.453], [-7.801, 5.755, 13.455], [-2.492, 1.328, 13.549], [-5.826, 1.33, 13.549], [-4.162, 4.309, 14.639], [-8.762, 1.028, 14.665], [-12.033, 1.03, 14.665], [-0.976, 4.312, 14.69], [-7.35, 4.313, 14.689], [-10.399, 4.181, 14.835], [-10.396, 2.181, 15.296], [-1.002, 2.361, 15.632], [-7.326, 2.356, 15.634], [-4.164, 2.392, 15.642], [-5.744, 5.184, 15.766], [-2.584, 5.185, 15.767], [-8.905, 5.131, 15.861], [-11.891, 5.136, 15.864], [-4.163, 0.32, 17.029], [-2.601, 3.281, 16.992], [-5.726, 3.281, 16.991], [-11.958, 3.125, 17.056], [-8.834, 3.124, 17.055], [-7.272, 0.291, 17.109], [-1.055, 0.291, 17.11], [-10.397, 6.179, 17.156], [-5.703, 1.335, 18.306], [-4.166, 4.247, 18.35], [-8.827, 1.278, 18.365], [-7.257, 4.214, 18.395], [-11.97, 1.28, 18.366], [-10.398, 4.141, 18.42], [-2.627, 1.334, 18.307], [-1.073, 4.214, 18.396], [-4.164, 2.312, 19.629], [-2.611, 5.289, 19.621], [-7.273, 2.282, 19.636], [-5.718, 5.289, 19.621], [-10.397, 2.251, 19.654], [-8.839, 5.233, 19.642], [-1.055, 2.282, 19.636], [-11.956, 5.233, 19.642], [-7.28, 6.259, 20.93], [-5.722, 3.33, 20.92], [-10.4, 6.242, 20.939], [-8.84, 3.318, 20.933], [-1.053, 6.26, 20.93], [-11.96, 3.318, 20.934], [-4.166, 6.276, 20.925], [-2.61, 3.33, 20.92], [-5.719, 1.41, 22.215], [-4.165, 4.325, 22.225], [-8.839, 1.377, 22.212], [-7.29, 4.337, 22.221], [-11.959, 1.377, 22.213], [-10.398, 4.322, 22.232], [-2.611, 1.411, 22.216], [-1.04, 4.338, 22.221], [-8.857, 5.385, 23.512], [-7.287, 2.389, 23.482], [-11.944, 5.385, 23.512], [-10.401, 2.381, 23.52], [-2.608, 5.373, 23.459], [-1.047, 2.39, 23.483], [-5.726, 5.374, 23.459], [-4.167, 2.396, 23.519]]}, "structure_relaxed_in_r2scan": {"lattice_angstrom": [[0.0, 5.901, 0.0], [-12.467, 0.0, 0.0], [2.062, -1.823, 39.995]], "species": ["N", "N", "N", "N", "N", "N", "N", "N", "Hf", "Hf", "Hf", "Hf", "Hf", "Hf", "Hf", "Hf", "N", "N", "N", "N", "N", "As", "As", "As", "Al", "Al", "Al", "In", "In", "As", "As", "As", "In", "Al", "Al", "Al", "As", "As", "As", "As", "As", "As", "In", "In", "In", "Al", "As", "Al", "As", "Al", "As", "As", "As", "As", "In", "In", "In", "Al", "As", "Al", "As", "Al", "As", "As", "As", "As", "In", "In", "In", "Al", "As", "Al", "As", "Al", "As", "As", "As", "As", "In", "In", "In", "Al", "Al", "Al", "As", "As", "As", "As", "In", "In", "As", "As", "In", "Al", "Al", "Al", "As", "As", "N", "N", "N", "N", "N", "N", "Hf", "Hf", "Hf", "Hf", "Hf", "Hf", "Hf", "Hf", "N", "N", "N", "N", "N", "N", "N", "N", "Hf", "Hf", "Hf", "Hf", "Hf", "Hf", "Hf", "Hf", "N", "N", "N", "N", "N", "N", "N", "N", "Hf", "Hf", "Hf", "Hf", "Hf", "Hf", "Hf", "Hf", "N", "N", "N", "N", "N", "N", "N", "N", "Hf", "Hf", "Hf", "Hf", "Hf", "Hf", "Hf", "Hf"], "cartesian_positions_angstrom": [[-4.657, 5.144, -15.181], [-7.798, 5.145, -15.181], [-10.932, 5.074, -15.152], [-1.524, 5.074, -15.152], [-9.342, 2.267, -15.098], [-3.113, 2.267, -15.098], [-6.228, 2.183, -15.063], [0.006, 2.319, -15.039], [-9.372, 0.254, -13.992], [-3.084, 0.254, -13.992], [0.006, 0.336, -13.908], [-6.228, 6.141, -13.821], [-1.564, 3.358, -13.662], [-10.891, 3.358, -13.662], [-7.838, 2.98, -13.689], [-4.617, 2.98, -13.688], [-9.283, 4.308, -12.765], [-3.172, 4.308, -12.765], [-7.797, 1.061, -12.727], [-4.658, 1.061, -12.727], [0.006, 4.346, -12.678], [-6.228, 4.096, -11.868], [-10.67, 1.187, -11.688], [-1.786, 1.188, -11.688], [-8.381, 5.505, -11.577], [-4.075, 5.505, -11.577], [0.005, 5.465, -11.192], [-2.064, 2.785, -9.528], [-10.396, 2.785, -9.528], [-8.482, 4.613, -9.26], [-3.978, 4.613, -9.26], [-12.463, 4.34, -9.116], [-6.23, 3.288, -9.234], [0.002, 5.896, -7.225], [-4.104, 5.942, -7.226], [-8.359, 5.942, -7.226], [-6.232, 1.364, -7.379], [-2.054, 1.365, -7.296], [-10.409, 1.365, -7.296], [-8.311, 4.554, -5.194], [-4.156, 4.554, -5.194], [0.0, 4.554, -5.194], [-10.389, 2.951, -5.194], [-6.233, 2.951, -5.194], [-2.078, 2.951, -5.194], [-8.311, 0.0, -3.117], [-10.389, 1.348, -3.117], [-4.156, 0.0, -3.117], [-6.233, 1.348, -3.117], [0.0, 0.0, -3.117], [-2.078, 1.348, -3.117], [-8.311, 4.554, -1.039], [-4.156, 4.554, -1.039], [0.0, 4.554, -1.039], [-10.389, 2.951, -1.039], [-6.233, 2.951, -1.039], [-2.078, 2.951, -1.039], [-8.311, 0.0, 1.039], [-10.389, 1.348, 1.039], [-4.156, 0.0, 1.039], [-6.233, 1.348, 1.039], [0.0, 0.0, 1.039], [-2.078, 1.348, 1.039], [-8.311, 4.554, 3.117], [-4.156, 4.554, 3.117], [0.0, 4.554, 3.117], [-10.389, 2.951, 3.117], [-6.233, 2.951, 3.117], [-2.078, 2.951, 3.117], [-8.311, 0.0, 5.194], [-10.389, 1.348, 5.194], [-4.156, 0.0, 5.194], [-6.233, 1.348, 5.194], [0.0, 0.0, 5.194], [-2.078, 1.348, 5.194], [-4.158, 4.533, 7.212], [-8.328, 4.548, 7.254], [-12.456, 4.549, 7.254], [-6.252, 2.959, 7.27], [-2.064, 2.959, 7.27], [-10.392, 2.936, 7.281], [-4.16, 5.919, 9.232], [-12.456, 5.904, 9.319], [-8.331, 5.904, 9.318], [-2.067, 1.327, 9.325], [-6.254, 1.327, 9.325], [-10.394, 1.381, 9.376], [-4.162, 4.39, 11.127], [-2.018, 2.926, 11.404], [-6.305, 2.926, 11.403], [-8.343, 4.602, 11.398], [-12.448, 4.603, 11.398], [-10.396, 2.85, 11.59], [-4.165, 5.496, 13.226], [-0.546, 5.733, 13.514], [-7.784, 5.733, 13.514], [-2.483, 1.346, 13.607], [-5.846, 1.346, 13.607], [-4.166, 4.344, 14.676], [-8.765, 1.018, 14.653], [-12.033, 1.018, 14.653], [-0.964, 4.317, 14.744], [-7.367, 4.317, 14.743], [-10.399, 4.16, 14.874], [-10.399, 2.184, 14.366], [-0.949, 2.355, 15.762], [-7.382, 2.355, 15.761], [-4.166, 2.393, 15.722], [-5.751, 5.166, 15.827], [-2.58, 5.167, 15.827], [-8.927, 5.107, 15.946], [-11.872, 5.106, 15.947], [-4.166, 0.338, 17.071], [-2.578, 3.306, 17.053], [-5.753, 3.306, 17.053], [-12.019, 3.232, 17.217], [-8.779, 3.232, 17.218], [-7.3, 0.313, 17.154], [-1.032, 0.313, 17.154], [-10.399, 6.09, 17.283], [-5.71, 1.355, 18.339], [-4.166, 4.282, 18.343], [-8.85, 1.325, 18.391], [-7.232, 4.262, 18.46], [-11.949, 1.326, 18.391], [-10.399, 4.139, 18.507], [-2.621, 1.355, 18.339], [-1.099, 4.262, 18.46], [-4.166, 2.307, 19.694], [-2.63, 5.313, 19.717], [-7.277, 2.251, 19.705], [-5.702, 5.313, 19.717], [-10.399, 2.219, 19.737], [-8.824, 5.218, 19.729], [-1.054, 2.251, 19.705], [-11.974, 5.219, 19.729], [-7.288, 6.252, 20.998], [-5.725, 3.298, 20.976], [-10.399, 6.241, 20.982], [-8.847, 3.297, 21.004], [-1.043, 6.252, 20.999], [-11.952, 3.297, 21.004], [-4.166, 6.246, 21.006], [-2.607, 3.298, 20.976], [-5.726, 1.374, 22.279], [-4.166, 4.273, 22.269], [-8.846, 1.335, 22.283], [-7.286, 4.292, 22.272], [-11.953, 1.335, 22.283], [-10.399, 4.29, 22.296], [-2.605, 1.374, 22.279], [-1.046, 4.291, 22.272], [-8.844, 5.301, 23.613], [-7.276, 2.296, 23.603], [-11.954, 5.301, 23.613], [-10.399, 2.272, 23.654], [-2.619, 5.293, 23.555], [-1.056, 2.296, 23.603], [-5.712, 5.292, 23.555], [-4.166, 2.322, 23.607]]}}, {"contact_face": "(100)", "contact_strains_percent": [6.2, 0.2], "area_angstrom2": 98.1, "formula": "Al26As52Hf52In29N54", "electron_barrier_eV": 0.65, "hole_barrier_eV": 0.71, "interface_energy_J_per_m2": 1.45, "k_mesh": [4, 4, 1], "largest_force_eV_per_angstrom": 0.073, "relaxation_settled": true, "thickest_mixed_layer_angstrom": 0.0, "contact_atoms": 106, "contact_atoms_over_3.6_angstrom_from_the_semiconductors": 76, "structure_from_the_learned_potential": {"lattice_angstrom": [[8.311, 5.901, 0.0], [-8.311, 5.901, 0.0], [0.555, 3.738, 42.018]], "species": ["N", "N", "N", "N", "N", "N", "N", "Hf", "Hf", "Hf", "N", "Hf", "Hf", "Hf", "N", "Hf", "Hf", "Hf", "N", "N", "N", "N", "Hf", "N", "N", "N", "N", "Hf", "N", "Hf", "Hf", "Hf", "Hf", "Hf", "In", "Al", "In", "As", "As", "In", "As", "In", "As", "In", "Al", "Al", "Al", "Al", "As", "As", "As", "As", "As", "As", "As", "As", "In", "In", "In", "In", "Al", "Al", "Al", "Al", "As", "As", "As", "As", "As", "As", "As", "As", "In", "In", "In", "In", "Al", "As", "Al", "As", "Al", "As", "Al", "As", "As", "As", "As", "As", "In", "In", "In", "In", "Al", "As", "Al", "As", "Al", "As", "Al", "As", "As", "As", "As", "As", "In", "In", "In", "In", "Al", "As", "Al", "As", "Al", "As", "Al", "As", "As", "As", "As", "As", "In", "In", "In", "In", "As", "Al", "Al", "Al", "Al", "As", "As", "As", "In", "As", "As", "As", "In", "As", "In", "In", "Al", "Hf", "Hf", "Hf", "N", "Hf", "Hf", "N", "Hf", "N", "N", "N", "N", "N", "Hf", "Hf", "Hf", "N", "N", "Hf", "Hf", "Hf", "Hf", "Hf", "Hf", "Hf", "N", "N", "N", "Hf", "Hf", "N", "N", "N", "N", "N", "N", "N", "N", "N", "N", "N", "N", "N", "N", "N", "Hf", "Hf", "Hf", "Hf", "Hf", "Hf", "Hf", "Hf", "Hf", "N", "N", "N", "N", "N", "N", "N", "N", "N", "Hf", "Hf", "Hf", "Hf", "Hf", "Hf", "Hf", "Hf", "Hf"], "cartesian_positions_angstrom": [[2.484, 8.557, -18.734], [5.241, 6.613, -18.731], [-2.124, 7.868, -18.707], [1.581, 1.431, -18.688], [3.454, 3.998, -18.615], [-4.02, 5.304, -18.624], [-1.25, 3.297, -18.63], [-4.44, 7.633, -18.721], [1.128, 3.701, -18.706], [-0.828, 1.04, -18.71], [0.622, 5.952, -18.6], [5.72, 4.394, -18.704], [-1.731, 5.565, -18.681], [-6.287, 4.926, -18.686], [-0.264, 10.541, -18.596], [-3.606, 2.93, -18.642], [0.294, 8.218, -18.624], [3.023, 6.284, -18.627], [0.868, 3.706, -16.621], [-3.459, 3.254, -16.608], [0.004, 8.04, -16.577], [-2.461, 10.021, -16.571], [-2.083, 7.902, -16.539], [-4.412, 7.647, -16.566], [-0.521, 1.036, -16.554], [-6.37, 5.255, -16.547], [2.834, 5.966, -16.523], [1.612, 1.473, -16.502], [-1.759, 5.58, -16.429], [-1.231, 3.175, -16.417], [-4.193, 5.211, -16.373], [-0.274, 10.751, -16.365], [0.724, 5.942, -16.36], [3.773, 4.043, -16.205], [3.929, 7.496, -15.293], [-1.911, 5.878, -14.47], [2.006, 2.704, -13.757], [0.159, 4.892, -13.656], [-0.07, 10.385, -13.614], [2.078, 8.852, -13.643], [-4.016, 4.792, -13.558], [-2.114, 2.68, -13.592], [4.14, 4.456, -13.539], [-2.111, 8.607, -13.522], [0.012, 11.725, -11.476], [4.141, 5.84, -11.464], [-4.161, 5.984, -11.398], [0.029, 5.982, -11.407], [-6.281, 7.262, -11.465], [2.133, 7.299, -11.47], [6.246, 7.179, -11.397], [-2.069, 7.27, -11.285], [0.014, 4.556, -9.379], [-4.154, 4.559, -9.366], [0.027, 10.451, -9.352], [4.132, 4.552, -9.351], [-2.073, 2.96, -9.358], [2.064, 2.932, -9.364], [2.1, 8.847, -9.345], [-2.074, 8.904, -9.268], [0.002, 5.889, -7.279], [-4.154, 5.892, -7.274], [0.007, 11.804, -7.274], [4.15, 5.904, -7.272], [6.236, 7.248, -7.28], [-6.227, 7.244, -7.274], [2.075, 7.243, -7.272], [-2.075, 7.235, -7.251], [-4.156, 4.554, -5.194], [0.0, 10.455, -5.194], [0.0, 4.554, -5.194], [4.156, 4.554, -5.194], [2.078, 8.852, -5.194], [-2.078, 8.852, -5.194], [-2.078, 2.951, -5.194], [2.078, 2.951, -5.194], [-4.156, 5.901, -3.117], [2.078, 7.249, -3.117], [8.311, 5.901, -3.117], [-2.078, 7.249, -3.117], [0.0, 5.901, -3.117], [6.233, 7.249, -3.117], [4.156, 5.901, -3.117], [-6.233, 7.249, -3.117], [-4.156, 4.554, -1.039], [0.0, 10.455, -1.039], [0.0, 4.554, -1.039], [4.156, 4.554, -1.039], [2.078, 8.852, -1.039], [-2.078, 8.852, -1.039], [-2.078, 2.951, -1.039], [2.078, 2.951, -1.039], [-4.156, 5.901, 1.039], [2.078, 7.249, 1.039], [8.311, 5.901, 1.039], [-2.078, 7.249, 1.039], [0.0, 5.901, 1.039], [6.233, 7.249, 1.039], [4.156, 5.901, 1.039], [-6.233, 7.249, 1.039], [-4.156, 4.554, 3.117], [0.0, 10.455, 3.117], [0.0, 4.554, 3.117], [4.156, 4.554, 3.117], [2.078, 8.852, 3.117], [-2.078, 8.852, 3.117], [-2.078, 2.951, 3.117], [2.078, 2.951, 3.117], [-4.156, 5.901, 5.194], [2.078, 7.249, 5.194], [8.311, 5.901, 5.194], [-2.078, 7.249, 5.194], [0.0, 5.901, 5.194], [6.233, 7.249, 5.194], [4.156, 5.901, 5.194], [-6.233, 7.249, 5.194], [0.01, 4.577, 7.278], [-4.169, 4.558, 7.281], [-0.006, 10.445, 7.291], [4.154, 4.572, 7.293], [-2.07, 3.006, 7.207], [2.084, 2.972, 7.254], [2.07, 8.852, 7.27], [-2.097, 8.849, 7.288], [6.245, 7.27, 9.226], [0.015, 11.844, 9.337], [4.151, 5.977, 9.345], [-0.025, 5.871, 9.4], [-4.192, 5.827, 9.415], [-6.205, 7.262, 9.323], [2.032, 7.263, 9.348], [-2.114, 7.224, 9.367], [-2.059, 2.858, 11.374], [0.003, 4.55, 11.467], [-4.179, 4.49, 11.517], [4.346, 4.831, 11.535], [2.057, 2.801, 11.521], [0.207, 10.838, 11.648], [1.993, 8.586, 11.627], [-2.256, 8.568, 11.617], [6.46, 6.022, 12.342], [-4.802, 4.12, 14.227], [-0.166, 4.79, 14.254], [-7.512, 6.081, 14.265], [6.688, 5.737, 14.322], [-1.013, 9.299, 14.284], [4.288, 5.416, 14.315], [-5.271, 6.402, 14.385], [-2.97, 6.721, 14.326], [2.097, 5.117, 14.409], [-0.573, 7.019, 14.405], [-2.471, 4.449, 14.412], [3.974, 7.714, 14.419], [0.241, 2.468, 14.429], [1.661, 7.383, 14.389], [-2.076, 2.221, 14.394], [2.599, 2.768, 14.414], [1.202, 9.719, 14.462], [-3.552, 9.069, 14.461], [6.722, 5.743, 16.56], [0.255, 2.467, 16.6], [-0.65, 7.066, 16.6], [-3.421, 9.031, 16.604], [-5.282, 6.39, 16.602], [3.957, 7.737, 16.611], [-2.497, 4.454, 16.602], [-2.958, 6.741, 16.48], [-1.121, 9.36, 16.485], [-7.595, 6.076, 16.496], [1.199, 9.694, 16.623], [2.098, 5.102, 16.631], [-4.803, 4.118, 16.502], [-0.186, 4.768, 16.526], [4.418, 5.427, 16.53], [1.659, 7.404, 16.558], [-2.044, 2.14, 16.557], [2.557, 2.796, 16.58], [6.735, 5.751, 18.816], [0.27, 2.474, 18.859], [2.114, 5.098, 18.86], [1.191, 9.691, 18.869], [-5.274, 6.406, 18.828], [-3.43, 9.033, 18.854], [3.964, 7.723, 18.851], [-2.502, 4.445, 18.823], [-0.656, 7.064, 18.854], [-4.813, 4.118, 18.832], [-2.964, 6.742, 18.809], [-1.124, 9.358, 18.837], [-2.036, 2.143, 18.833], [-0.195, 4.778, 18.841], [1.651, 7.403, 18.839], [-7.589, 6.077, 18.828], [2.568, 2.802, 18.847], [4.427, 5.428, 18.83], [-7.583, 6.075, 21.102], [2.574, 2.807, 21.094], [4.431, 5.43, 21.066], [-4.813, 4.113, 21.1], [-2.97, 6.74, 21.077], [-1.121, 9.359, 21.099], [-2.032, 2.144, 21.08], [-0.191, 4.777, 21.077], [1.651, 7.398, 21.077], [-2.515, 4.454, 21.027], [-0.676, 7.075, 21.076], [1.186, 9.684, 21.08], [0.271, 2.478, 21.093], [2.119, 5.119, 21.071], [3.973, 7.739, 21.058], [-5.271, 6.396, 21.034], [-3.432, 9.029, 21.075], [6.738, 5.736, 21.064]]}, "structure_relaxed_in_r2scan": {"lattice_angstrom": [[8.311, 5.901, 0.0], [-8.311, 5.901, 0.0], [0.582, 3.721, 41.994]], "species": ["N", "N", "N", "N", "N", "N", "N", "Hf", "Hf", "Hf", "N", "Hf", "Hf", "Hf", "N", "Hf", "Hf", "Hf", "N", "N", "N", "N", "Hf", "N", "N", "N", "N", "Hf", "N", "Hf", "Hf", "Hf", "Hf", "Hf", "In", "Al", "In", "As", "As", "In", "As", "In", "As", "In", "Al", "Al", "Al", "Al", "As", "As", "As", "As", "As", "As", "As", "As", "In", "In", "In", "In", "Al", "Al", "Al", "Al", "As", "As", "As", "As", "As", "As", "As", "As", "In", "In", "In", "In", "Al", "As", "Al", "As", "Al", "As", "Al", "As", "As", "As", "As", "As", "In", "In", "In", "In", "Al", "As", "Al", "As", "Al", "As", "Al", "As", "As", "As", "As", "As", "In", "In", "In", "In", "Al", "As", "Al", "As", "Al", "As", "Al", "As", "As", "As", "As", "As", "In", "In", "In", "In", "As", "Al", "Al", "Al", "Al", "As", "As", "As", "In", "As", "As", "As", "In", "As", "In", "In", "Al", "Hf", "Hf", "Hf", "N", "Hf", "Hf", "N", "Hf", "N", "N", "N", "N", "N", "Hf", "Hf", "Hf", "N", "N", "Hf", "Hf", "Hf", "Hf", "Hf", "Hf", "Hf", "N", "N", "N", "Hf", "Hf", "N", "N", "N", "N", "N", "N", "N", "N", "N", "N", "N", "N", "N", "N", "N", "Hf", "Hf", "Hf", "Hf", "Hf", "Hf", "Hf", "Hf", "Hf", "N", "N", "N", "N", "N", "N", "N", "N", "N", "Hf", "Hf", "Hf", "Hf", "Hf", "Hf", "Hf", "Hf", "Hf"], "cartesian_positions_angstrom": [[2.447, 8.574, -18.782], [5.24, 6.61, -18.773], [-2.144, 7.889, -18.717], [1.557, 1.428, -18.691], [3.44, 3.982, -18.622], [-4.038, 5.285, -18.64], [-1.279, 3.295, -18.672], [-4.467, 7.624, -18.734], [1.164, 3.696, -18.713], [-0.846, 1.01, -18.716], [0.595, 5.95, -18.617], [5.698, 4.366, -18.706], [-1.778, 5.577, -18.68], [-6.297, 4.945, -18.691], [-0.281, 10.527, -18.616], [-3.652, 2.927, -18.657], [0.28, 8.231, -18.632], [3.004, 6.258, -18.648], [0.839, 3.673, -16.63], [-3.498, 3.21, -16.636], [-0.01, 8.048, -16.577], [-2.484, 10.012, -16.554], [-2.088, 7.875, -16.547], [-4.441, 7.662, -16.574], [-0.541, 1.048, -16.543], [-6.38, 5.262, -16.554], [2.793, 5.974, -16.536], [1.591, 1.488, -16.465], [-1.816, 5.601, -16.402], [-1.257, 3.123, -16.482], [-4.201, 5.182, -16.418], [-0.296, 10.732, -16.424], [0.695, 5.913, -16.427], [3.758, 4.033, -16.254], [3.894, 7.508, -15.296], [-1.906, 5.881, -14.454], [2.066, 2.679, -13.727], [0.12, 4.82, -13.619], [-0.048, 10.389, -13.63], [2.106, 8.886, -13.583], [-4.013, 4.862, -13.586], [-2.115, 2.765, -13.588], [4.155, 4.45, -13.558], [-2.076, 8.624, -13.508], [0.012, 11.724, -11.504], [4.149, 5.84, -11.487], [-4.143, 5.988, -11.382], [0.024, 5.957, -11.402], [-6.27, 7.248, -11.44], [2.124, 7.283, -11.455], [6.25, 7.196, -11.434], [-2.056, 7.274, -11.266], [0.013, 4.551, -9.361], [-4.149, 4.545, -9.364], [0.028, 10.466, -9.36], [4.138, 4.563, -9.359], [-2.066, 2.944, -9.373], [2.074, 2.94, -9.359], [2.091, 8.845, -9.346], [-2.068, 8.921, -9.263], [0.002, 5.896, -7.275], [-4.15, 5.895, -7.277], [0.013, 11.811, -7.276], [4.154, 5.906, -7.276], [6.239, 7.254, -7.282], [-6.221, 7.252, -7.273], [2.077, 7.249, -7.27], [-2.075, 7.245, -7.253], [-4.156, 4.554, -5.194], [0.0, 10.455, -5.194], [0.0, 4.554, -5.194], [4.156, 4.554, -5.194], [2.078, 8.852, -5.194], [-2.078, 8.852, -5.194], [-2.078, 2.951, -5.194], [2.078, 2.951, -5.194], [-4.156, 5.901, -3.117], [2.078, 7.249, -3.117], [8.311, 5.901, -3.117], [-2.078, 7.249, -3.117], [0.0, 5.901, -3.117], [6.233, 7.249, -3.117], [4.156, 5.901, -3.117], [-6.233, 7.249, -3.117], [-4.156, 4.554, -1.039], [0.0, 10.455, -1.039], [0.0, 4.554, -1.039], [4.156, 4.554, -1.039], [2.078, 8.852, -1.039], [-2.078, 8.852, -1.039], [-2.078, 2.951, -1.039], [2.078, 2.951, -1.039], [-4.156, 5.901, 1.039], [2.078, 7.249, 1.039], [8.311, 5.901, 1.039], [-2.078, 7.249, 1.039], [0.0, 5.901, 1.039], [6.233, 7.249, 1.039], [4.156, 5.901, 1.039], [-6.233, 7.249, 1.039], [-4.156, 4.554, 3.117], [0.0, 10.455, 3.117], [0.0, 4.554, 3.117], [4.156, 4.554, 3.117], [2.078, 8.852, 3.117], [-2.078, 8.852, 3.117], [-2.078, 2.951, 3.117], [2.078, 2.951, 3.117], [-4.156, 5.901, 5.194], [2.078, 7.249, 5.194], [8.311, 5.901, 5.194], [-2.078, 7.249, 5.194], [0.0, 5.901, 5.194], [6.233, 7.249, 5.194], [4.156, 5.901, 5.194], [-6.233, 7.249, 5.194], [0.019, 4.589, 7.285], [-4.163, 4.563, 7.282], [-0.006, 10.438, 7.279], [4.158, 4.565, 7.292], [-2.059, 3.019, 7.204], [2.082, 2.969, 7.258], [2.079, 8.855, 7.271], [-2.093, 8.842, 7.293], [6.267, 7.279, 9.219], [0.021, 11.824, 9.334], [4.184, 5.974, 9.343], [-0.013, 5.883, 9.414], [-4.176, 5.842, 9.412], [-6.208, 7.25, 9.314], [2.06, 7.255, 9.344], [-2.103, 7.234, 9.378], [-2.046, 2.868, 11.384], [0.011, 4.558, 11.478], [-4.151, 4.531, 11.529], [4.371, 4.879, 11.559], [2.007, 2.738, 11.531], [0.166, 10.746, 11.617], [2.129, 8.582, 11.615], [-2.22, 8.63, 11.605], [6.484, 6.04, 12.332], [-4.833, 4.104, 14.229], [-0.158, 4.823, 14.251], [-7.484, 6.029, 14.273], [6.663, 5.752, 14.292], [-1.03, 9.26, 14.287], [4.283, 5.4, 14.319], [-5.283, 6.382, 14.395], [-2.99, 6.684, 14.319], [2.09, 5.109, 14.401], [-0.591, 7.022, 14.392], [-2.444, 4.452, 14.416], [4.002, 7.696, 14.423], [0.224, 2.469, 14.44], [1.68, 7.401, 14.365], [-2.074, 2.216, 14.393], [2.586, 2.772, 14.39], [1.177, 9.72, 14.468], [-3.556, 9.059, 14.469], [6.727, 5.731, 16.549], [0.231, 2.488, 16.59], [-0.643, 7.089, 16.614], [-3.398, 9.055, 16.586], [-5.295, 6.396, 16.609], [3.969, 7.74, 16.614], [-2.456, 4.394, 16.612], [-2.974, 6.733, 16.466], [-1.127, 9.354, 16.485], [-7.579, 6.074, 16.492], [1.174, 9.65, 16.626], [2.09, 5.055, 16.637], [-4.808, 4.121, 16.491], [-0.192, 4.789, 16.52], [4.394, 5.443, 16.527], [1.673, 7.379, 16.546], [-2.048, 2.108, 16.561], [2.564, 2.76, 16.566], [6.741, 5.771, 18.816], [0.281, 2.399, 18.841], [2.077, 5.151, 18.856], [1.156, 9.717, 18.852], [-5.274, 6.393, 18.81], [-3.404, 8.984, 18.824], [4.001, 7.642, 18.821], [-2.519, 4.506, 18.808], [-0.64, 7.0, 18.853], [-4.816, 4.061, 18.831], [-2.986, 6.741, 18.783], [-1.124, 9.332, 18.8], [-2.049, 2.186, 18.81], [-0.159, 4.709, 18.827], [1.673, 7.442, 18.823], [-7.568, 6.056, 18.808], [2.572, 2.83, 18.824], [4.41, 5.351, 18.825], [-7.568, 6.056, 21.073], [2.585, 2.774, 21.06], [4.42, 5.448, 21.051], [-4.812, 4.132, 21.082], [-2.982, 6.712, 21.054], [-1.112, 9.335, 21.057], [-2.018, 2.082, 21.049], [-0.188, 4.8, 21.049], [1.655, 7.343, 21.065], [-2.472, 4.393, 20.98], [-0.69, 7.081, 21.058], [1.177, 9.648, 21.06], [0.242, 2.482, 21.085], [2.104, 5.082, 21.03], [4.012, 7.764, 21.026], [-5.262, 6.352, 20.988], [-3.404, 9.041, 21.056], [6.754, 5.668, 21.046]]}}, {"contact_face": "(111)", "contact_strains_percent": [6.5, 3.9], "area_angstrom2": 98.1, "formula": "Al28As52Hf50In24N55", "electron_barrier_eV": 0.02, "hole_barrier_eV": 1.34, "interface_energy_J_per_m2": 1.22, "k_mesh": [4, 2, 1], "largest_force_eV_per_angstrom": 0.07, "relaxation_settled": true, "thickest_mixed_layer_angstrom": 0.0, "contact_atoms": 105, "contact_atoms_over_3.6_angstrom_from_the_semiconductors": 71, "structure_from_the_learned_potential": {"lattice_angstrom": [[0.0, 5.901, 0.0], [-16.622, 0.0, 0.0], [-4.83, -1.958, 39.926]], "species": ["N", "N", "N", "N", "N", "N", "N", "N", "N", "N", "Hf", "Hf", "Hf", "Hf", "Hf", "Hf", "Hf", "Hf", "Hf", "Hf", "N", "N", "N", "N", "N", "N", "N", "As", "As", "Al", "As", "Al", "Al", "Al", "As", "As", "In", "In", "As", "In", "As", "As", "In", "Al", "As", "Al", "As", "Al", "Al", "As", "As", "As", "As", "As", "As", "In", "In", "In", "In", "Al", "As", "Al", "As", "Al", "As", "Al", "As", "As", "As", "As", "As", "In", "In", "In", "In", "Al", "As", "Al", "As", "Al", "As", "Al", "As", "As", "As", "As", "As", "In", "In", "In", "In", "Al", "As", "Al", "As", "Al", "As", "Al", "As", "As", "As", "As", "As", "In", "In", "In", "In", "Al", "Al", "As", "Al", "As", "Al", "As", "As", "As", "In", "In", "As", "As", "In", "As", "In", "As", "As", "Al", "Al", "Al", "Al", "As", "As", "N", "N", "N", "N", "N", "N", "N", "N", "Hf", "Hf", "Hf", "Hf", "Hf", "Hf", "Hf", "Hf", "Hf", "Hf", "N", "N", "N", "N", "N", "N", "N", "N", "N", "N", "Hf", "Hf", "Hf", "Hf", "Hf", "Hf", "Hf", "Hf", "Hf", "Hf", "N", "N", "N", "N", "N", "N", "N", "N", "N", "N", "Hf", "Hf", "Hf", "Hf", "Hf", "Hf", "Hf", "Hf", "Hf", "Hf", "N", "N", "N", "N", "N", "N", "N", "N", "N", "N", "Hf", "Hf", "Hf", "Hf", "Hf", "Hf", "Hf", "Hf", "Hf", "Hf"], "cartesian_positions_angstrom": [[-8.283, 5.723, -15.238], [-1.651, 5.732, -15.089], [-4.98, 5.649, -15.106], [-11.597, 5.64, -15.085], [-6.662, 2.718, -15.082], [-14.92, 5.673, -15.059], [-3.326, 2.817, -15.063], [-9.898, 2.704, -15.072], [-16.623, 2.82, -15.05], [-13.239, 2.811, -15.017], [-6.656, 0.635, -13.896], [-13.248, 0.779, -13.895], [-9.921, 0.63, -13.879], [-0.025, 0.81, -13.869], [-3.279, 0.821, -13.876], [-14.9, 3.861, -13.709], [-5.032, 3.809, -13.704], [-11.558, 3.792, -13.677], [-1.67, 3.778, -13.658], [-8.287, 3.316, -13.625], [-6.827, 4.689, -12.818], [-9.731, 4.681, -12.812], [-0.01, 4.784, -12.747], [-3.347, 4.791, -12.767], [-1.667, 1.804, -12.811], [-13.222, 4.759, -12.739], [-8.276, 1.384, -12.704], [-5.142, 1.739, -11.911], [-11.381, 1.71, -11.878], [-8.283, 5.535, -11.8], [-14.897, 1.602, -11.763], [-12.965, 5.806, -11.241], [-3.73, 5.703, -11.192], [-16.504, 5.657, -11.126], [-1.777, 1.269, -10.989], [-8.298, 4.51, -9.538], [-10.448, 2.931, -9.584], [-6.193, 2.85, -9.58], [-12.504, 4.547, -9.245], [-14.506, 2.857, -9.368], [-4.226, 4.532, -9.176], [-16.512, 4.466, -9.078], [-2.08, 3.086, -9.152], [-8.323, 5.848, -7.336], [-10.367, 1.372, -7.41], [-12.427, 5.921, -7.206], [-6.283, 1.362, -7.382], [-4.202, 5.956, -7.185], [-16.591, 5.953, -7.158], [-14.502, 1.325, -7.27], [-2.082, 1.317, -7.249], [-12.467, 4.554, -5.194], [-8.311, 4.554, -5.194], [-4.156, 4.554, -5.194], [0.0, 4.554, -5.194], [-14.545, 2.951, -5.194], [-10.389, 2.951, -5.194], [-6.233, 2.951, -5.194], [-2.078, 2.951, -5.194], [-12.467, 0.0, -3.117], [-14.545, 1.348, -3.117], [-8.311, 0.0, -3.117], [-10.389, 1.348, -3.117], [-4.156, 0.0, -3.117], [-6.233, 1.348, -3.117], [0.0, 0.0, -3.117], [-2.078, 1.348, -3.117], [-12.467, 4.554, -1.039], [-8.311, 4.554, -1.039], [-4.156, 4.554, -1.039], [0.0, 4.554, -1.039], [-14.545, 2.951, -1.039], [-10.389, 2.951, -1.039], [-6.233, 2.951, -1.039], [-2.078, 2.951, -1.039], [-12.467, 0.0, 1.039], [-14.545, 1.348, 1.039], [-8.311, 0.0, 1.039], [-10.389, 1.348, 1.039], [-4.156, 0.0, 1.039], [-6.233, 1.348, 1.039], [0.0, 0.0, 1.039], [-2.078, 1.348, 1.039], [-12.467, 4.554, 3.117], [-8.311, 4.554, 3.117], [-4.156, 4.554, 3.117], [0.0, 4.554, 3.117], [-14.545, 2.951, 3.117], [-10.389, 2.951, 3.117], [-6.233, 2.951, 3.117], [-2.078, 2.951, 3.117], [-12.467, 0.0, 5.194], [-14.545, 1.348, 5.194], [-8.311, 0.0, 5.194], [-10.389, 1.348, 5.194], [-4.156, 0.0, 5.194], [-6.233, 1.348, 5.194], [0.0, 0.0, 5.194], [-2.078, 1.348, 5.194], [-8.322, 4.501, 7.197], [-4.093, 4.522, 7.24], [-12.54, 4.55, 7.278], [-16.602, 4.59, 7.356], [-6.204, 2.975, 7.213], [-10.45, 2.972, 7.229], [-2.005, 2.93, 7.292], [-14.592, 2.904, 7.34], [-8.319, 5.906, 9.173], [-4.098, 5.914, 9.242], [-6.204, 1.268, 9.224], [-12.559, 5.924, 9.314], [-10.435, 1.269, 9.255], [-16.595, 5.86, 9.498], [-2.024, 1.347, 9.453], [-14.598, 1.422, 9.598], [-8.302, 4.402, 11.095], [-6.175, 2.957, 11.159], [-10.445, 2.958, 11.198], [-4.106, 4.515, 11.258], [-12.513, 4.52, 11.348], [-2.029, 2.969, 11.529], [-0.04, 4.703, 11.762], [-14.551, 2.933, 11.876], [-6.381, 1.23, 13.142], [-9.935, 1.225, 13.142], [-8.16, 5.486, 13.192], [-4.491, 5.644, 13.333], [-11.854, 5.653, 13.358], [-0.895, 6.18, 13.745], [-2.989, 1.706, 13.874], [-13.19, 1.733, 14.056], [-8.13, 4.77, 14.902], [-4.764, 4.752, 14.931], [-16.544, 1.523, 14.93], [-6.455, 1.817, 14.952], [-9.788, 1.811, 14.955], [-11.487, 4.737, 14.942], [-1.376, 4.78, 14.985], [-14.832, 4.605, 15.136], [-8.124, 2.853, 15.857], [-14.914, 2.679, 15.853], [-1.401, 2.779, 15.898], [-4.826, 2.862, 15.929], [-11.427, 2.841, 15.905], [-6.434, 5.742, 15.962], [-9.828, 5.74, 15.95], [-13.232, 5.546, 15.97], [-3.062, 5.607, 16.027], [-16.355, 5.597, 16.112], [-3.115, 3.739, 17.241], [-4.802, 0.784, 17.259], [-6.438, 3.736, 17.218], [-9.796, 3.735, 17.225], [-13.11, 3.674, 17.263], [-11.442, 0.782, 17.259], [-8.12, 0.791, 17.26], [-16.467, 3.598, 17.302], [-1.499, 0.766, 17.338], [-14.755, 0.755, 17.315], [-16.466, 1.718, 18.6], [-14.771, 4.64, 18.618], [-3.161, 1.775, 18.526], [-1.5, 4.678, 18.612], [-6.458, 1.776, 18.546], [-4.802, 4.716, 18.568], [-9.776, 1.765, 18.55], [-8.115, 4.715, 18.55], [-13.099, 1.737, 18.521], [-11.439, 4.708, 18.569], [-14.777, 2.696, 19.789], [-13.111, 5.686, 19.772], [-1.496, 2.713, 19.81], [-16.447, 5.658, 19.826], [-4.8, 2.75, 19.794], [-3.144, 5.714, 19.808], [-8.115, 2.752, 19.77], [-6.462, 5.716, 19.781], [-11.442, 2.736, 19.763], [-9.774, 5.703, 19.77], [-1.488, 0.766, 21.091], [-16.45, 3.717, 21.07], [-4.808, 0.787, 21.067], [-3.151, 3.739, 21.073], [-8.126, 0.791, 21.048], [-6.467, 3.75, 21.048], [-11.444, 0.77, 21.037], [-9.778, 3.739, 21.034], [-14.786, 0.753, 21.054], [-13.114, 3.715, 21.024], [-16.435, 1.743, 22.335], [-14.788, 4.689, 22.322], [-3.15, 1.768, 22.336], [-1.486, 4.714, 22.341], [-6.462, 1.8, 22.323], [-4.798, 4.748, 22.333], [-9.788, 1.766, 22.311], [-8.127, 4.738, 22.314], [-13.114, 1.765, 22.298], [-11.44, 4.702, 22.299], [-3.134, 5.729, 23.617], [-1.469, 2.738, 23.586], [-6.476, 5.752, 23.543], [-4.802, 2.772, 23.574], [-9.796, 5.717, 23.554], [-8.147, 2.765, 23.551], [-13.115, 5.689, 23.48], [-11.473, 2.728, 23.502], [-16.448, 5.706, 23.592], [-14.761, 2.72, 23.523]]}, "structure_relaxed_in_r2scan": {"lattice_angstrom": [[0.0, 5.901, 0.0], [-16.622, 0.0, 0.0], [-4.81, -1.975, 39.907]], "species": ["N", "N", "N", "N", "N", "N", "N", "N", "N", "N", "Hf", "Hf", "Hf", "Hf", "Hf", "Hf", "Hf", "Hf", "Hf", "Hf", "N", "N", "N", "N", "N", "N", "N", "As", "As", "Al", "As", "Al", "Al", "Al", "As", "As", "In", "In", "As", "In", "As", "As", "In", "Al", "As", "Al", "As", "Al", "Al", "As", "As", "As", "As", "As", "As", "In", "In", "In", "In", "Al", "As", "Al", "As", "Al", "As", "Al", "As", "As", "As", "As", "As", "In", "In", "In", "In", "Al", "As", "Al", "As", "Al", "As", "Al", "As", "As", "As", "As", "As", "In", "In", "In", "In", "Al", "As", "Al", "As", "Al", "As", "Al", "As", "As", "As", "As", "As", "In", "In", "In", "In", "Al", "Al", "As", "Al", "As", "Al", "As", "As", "As", "In", "In", "As", "As", "In", "As", "In", "As", "As", "Al", "Al", "Al", "Al", "As", "As", "N", "N", "N", "N", "N", "N", "N", "N", "Hf", "Hf", "Hf", "Hf", "Hf", "Hf", "Hf", "Hf", "Hf", "Hf", "N", "N", "N", "N", "N", "N", "N", "N", "N", "N", "Hf", "Hf", "Hf", "Hf", "Hf", "Hf", "Hf", "Hf", "Hf", "Hf", "N", "N", "N", "N", "N", "N", "N", "N", "N", "N", "Hf", "Hf", "Hf", "Hf", "Hf", "Hf", "Hf", "Hf", "Hf", "Hf", "N", "N", "N", "N", "N", "N", "N", "N", "N", "N", "Hf", "Hf", "Hf", "Hf", "Hf", "Hf", "Hf", "Hf", "Hf", "Hf"], "cartesian_positions_angstrom": [[-8.295, 5.693, -15.224], [-1.664, 5.716, -15.072], [-4.986, 5.634, -15.081], [-11.612, 5.62, -15.066], [-6.67, 2.71, -15.058], [-14.929, 5.657, -15.048], [-3.314, 2.824, -15.046], [-9.916, 2.702, -15.037], [-16.647, 2.83, -15.039], [-13.268, 2.82, -15.003], [-6.66, 0.643, -13.908], [-13.273, 0.776, -13.901], [-9.928, 0.643, -13.896], [-0.052, 0.831, -13.889], [-3.273, 0.829, -13.907], [-14.916, 3.884, -13.696], [-5.047, 3.825, -13.711], [-11.547, 3.804, -13.67], [-1.684, 3.782, -13.638], [-8.29, 3.311, -13.606], [-6.836, 4.691, -12.79], [-9.744, 4.68, -12.783], [-0.018, 4.77, -12.722], [-3.352, 4.794, -12.744], [-1.682, 1.81, -12.779], [-13.229, 4.754, -12.72], [-8.284, 1.4, -12.689], [-5.153, 1.738, -11.905], [-11.382, 1.702, -11.858], [-8.293, 5.546, -11.816], [-14.896, 1.579, -11.74], [-12.97, 5.813, -11.237], [-3.747, 5.71, -11.186], [-16.509, 5.66, -11.119], [-1.784, 1.245, -10.964], [-8.289, 4.55, -9.519], [-10.422, 2.943, -9.653], [-6.21, 2.846, -9.651], [-12.498, 4.554, -9.242], [-14.481, 2.85, -9.389], [-4.227, 4.514, -9.165], [-16.501, 4.449, -9.066], [-2.076, 3.078, -9.163], [-8.318, 5.87, -7.344], [-10.364, 1.406, -7.407], [-12.418, 5.929, -7.224], [-6.278, 1.393, -7.38], [-4.21, 5.954, -7.208], [-16.585, 5.952, -7.177], [-14.499, 1.336, -7.258], [-2.082, 1.318, -7.229], [-12.467, 4.554, -5.194], [-8.311, 4.554, -5.194], [-4.156, 4.554, -5.194], [0.0, 4.554, -5.194], [-14.545, 2.951, -5.194], [-10.389, 2.951, -5.194], [-6.233, 2.951, -5.194], [-2.078, 2.951, -5.194], [-12.467, 0.0, -3.117], [-14.545, 1.348, -3.117], [-8.311, 0.0, -3.117], [-10.389, 1.348, -3.117], [-4.156, 0.0, -3.117], [-6.233, 1.348, -3.117], [0.0, 0.0, -3.117], [-2.078, 1.348, -3.117], [-12.467, 4.554, -1.039], [-8.311, 4.554, -1.039], [-4.156, 4.554, -1.039], [0.0, 4.554, -1.039], [-14.545, 2.951, -1.039], [-10.389, 2.951, -1.039], [-6.233, 2.951, -1.039], [-2.078, 2.951, -1.039], [-12.467, 0.0, 1.039], [-14.545, 1.348, 1.039], [-8.311, 0.0, 1.039], [-10.389, 1.348, 1.039], [-4.156, 0.0, 1.039], [-6.233, 1.348, 1.039], [0.0, 0.0, 1.039], [-2.078, 1.348, 1.039], [-12.467, 4.554, 3.117], [-8.311, 4.554, 3.117], [-4.156, 4.554, 3.117], [0.0, 4.554, 3.117], [-14.545, 2.951, 3.117], [-10.389, 2.951, 3.117], [-6.233, 2.951, 3.117], [-2.078, 2.951, 3.117], [-12.467, 0.0, 5.194], [-14.545, 1.348, 5.194], [-8.311, 0.0, 5.194], [-10.389, 1.348, 5.194], [-4.156, 0.0, 5.194], [-6.233, 1.348, 5.194], [0.0, 0.0, 5.194], [-2.078, 1.348, 5.194], [-8.321, 4.508, 7.194], [-4.087, 4.528, 7.234], [-12.536, 4.542, 7.263], [-16.598, 4.583, 7.344], [-6.197, 2.987, 7.22], [-10.445, 2.973, 7.242], [-2.002, 2.92, 7.318], [-14.587, 2.882, 7.373], [-8.312, 5.919, 9.185], [-4.086, 5.921, 9.256], [-6.195, 1.283, 9.203], [-12.544, 5.907, 9.328], [-10.425, 1.283, 9.244], [-16.586, 5.845, 9.521], [-2.014, 1.357, 9.464], [-14.578, 1.403, 9.593], [-8.292, 4.413, 11.089], [-6.178, 2.947, 11.174], [-10.428, 2.95, 11.229], [-4.12, 4.517, 11.253], [-12.497, 4.508, 11.346], [-2.023, 2.988, 11.564], [-0.024, 4.708, 11.786], [-14.543, 2.91, 11.941], [-6.375, 1.231, 13.126], [-9.947, 1.21, 13.123], [-8.158, 5.507, 13.208], [-4.476, 5.677, 13.336], [-11.879, 5.671, 13.37], [-0.892, 6.213, 13.772], [-2.97, 1.718, 13.861], [-13.208, 1.736, 14.077], [-8.126, 4.784, 14.907], [-4.762, 4.786, 14.924], [-16.532, 1.532, 14.928], [-6.446, 1.82, 14.941], [-9.792, 1.803, 14.937], [-11.488, 4.766, 14.944], [-1.385, 4.796, 14.98], [-14.836, 4.607, 15.144], [-8.135, 2.839, 15.879], [-14.95, 2.659, 15.87], [-1.407, 2.791, 15.918], [-4.85, 2.896, 15.963], [-11.418, 2.861, 15.933], [-6.438, 5.755, 15.993], [-9.826, 5.739, 15.978], [-13.233, 5.518, 16.0], [-3.057, 5.606, 16.035], [-16.35, 5.581, 16.131], [-3.122, 3.745, 17.224], [-4.803, 0.817, 17.241], [-6.448, 3.756, 17.206], [-9.788, 3.75, 17.213], [-13.092, 3.678, 17.256], [-11.443, 0.81, 17.248], [-8.12, 0.834, 17.238], [-16.482, 3.622, 17.316], [-1.504, 0.799, 17.331], [-14.759, 0.805, 17.286], [-16.466, 1.743, 18.576], [-14.753, 4.656, 18.597], [-3.164, 1.789, 18.505], [-1.534, 4.683, 18.576], [-6.452, 1.807, 18.531], [-4.789, 4.749, 18.529], [-9.779, 1.794, 18.53], [-8.107, 4.734, 18.52], [-13.103, 1.759, 18.484], [-11.42, 4.737, 18.546], [-14.781, 2.668, 19.797], [-13.103, 5.703, 19.792], [-1.489, 2.709, 19.83], [-16.448, 5.66, 19.837], [-4.797, 2.757, 19.812], [-3.135, 5.747, 19.833], [-8.115, 2.747, 19.796], [-6.469, 5.724, 19.809], [-11.439, 2.733, 19.78], [-9.764, 5.715, 19.791], [-1.47, 0.771, 21.089], [-16.414, 3.744, 21.068], [-4.799, 0.772, 21.044], [-3.153, 3.734, 21.054], [-8.144, 0.792, 21.045], [-6.464, 3.738, 21.039], [-11.44, 0.763, 21.038], [-9.766, 3.761, 21.031], [-14.766, 0.764, 21.053], [-13.115, 3.699, 21.016], [-16.433, 1.727, 22.312], [-14.782, 4.698, 22.303], [-3.145, 1.748, 22.32], [-1.494, 4.697, 22.311], [-6.455, 1.795, 22.292], [-4.792, 4.748, 22.307], [-9.783, 1.749, 22.287], [-8.113, 4.737, 22.287], [-13.105, 1.753, 22.285], [-11.431, 4.696, 22.281], [-3.135, 5.699, 23.641], [-1.449, 2.709, 23.631], [-6.467, 5.729, 23.557], [-4.79, 2.736, 23.614], [-9.79, 5.68, 23.591], [-8.154, 2.721, 23.597], [-13.112, 5.666, 23.496], [-11.457, 2.697, 23.539], [-16.427, 5.673, 23.622], [-14.752, 2.671, 23.563]]}}], "notes_on_the_results": {"notes": ["at electron barriers under 0.08 eV the Fermi level is inside r²SCAN's own conduction band, whose electrons may hold the barrier up", "the search could add or remove atoms at the chemical potentials given, as if from a reservoir, and the interface energy includes what that gained; had the two crystals been their only source, with pure elements left over or the alloy's proportions shifted, the same cells would give 2.07 J/m², or less if those elements reacted in turn"]}, "run_times": ["structure search with the learned potential PET-MAD, 7 runs (94 to 219 atoms): 491 to 1,162 s each on 16 vCPUs (AMD EPYC).", "r²SCAN relaxation in our DFT code, 4 runs (160 to 219 atoms): 456 to 1,146 s each on 16 vCPUs (AMD EPYC).", "r²SCAN single point in our DFT code (219 atoms): 571 s on 60 vCPUs (Intel Xeon).", "r²SCAN single point in our DFT code (160 atoms): 171 s on 16 vCPUs (AMD EPYC).", "r²SCAN single point in our DFT code, 2 runs (209 to 213 atoms): 252 to 412 s each on 60 vCPUs (Intel Xeon)."]}